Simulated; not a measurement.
{"formula": "HfNbSi", "space_group": "I4/mmm", "property": "plasma frequency and Fermi velocity", "method": {"name": "r²SCAN", "program": "The DFT code and BoltzTraP2 26.3.1", "known_error": "In our tests on 28 metals, its plasma frequencies missed the measured ones by 13% in the median and were mostly too high, most of all in the magnets Fe and FeSn, at 1.7 and 2.6 times the measured."}, "notes": ["BoltzTraP2 interpolated the bands from 180 irreducible k-points. The sums over the Fermi surface are at 300 K, without spin–orbit coupling. The plasma frequency is Drude's, unscreened. All electrons are taken to have one mean free path λ, which isn't calculated. Correlations that make electrons heavier are left out."], "caution": "The crystal's structure or ground state is in some doubt; see the notes after the results.", "values": {"plasma_frequency_eV": 4.52, "rms_fermi_velocity_1e5_m_per_s": 5.43, "resistivity_times_mean_free_path_1e-16_ohm_m2": 14.5, "lowest_plasma_frequency_eV": 3.8, "highest_plasma_frequency_eV": 4.84, "resistivity_times_mean_free_path_along_best_axis_1e-16_ohm_m2": 13.2, "resistivity_times_mean_free_path_along_worst_axis_1e-16_ohm_m2": 18.1}, "structure": {"cell": {"a": 3.81, "c": 14.642}, "sites": [["Hf", "4e", 0, 0, 0.1781], ["Nb", "4c", 0, 0.5, 0], ["Si", "4e", 0, 0, 0.3651]], "relaxed_in": "r²SCAN", "starting_structure": "a calculated one from the Alexandria database"}, "ground_state": {"method": "r²SCAN", "program": "dft", "energy_above_hull_meV_per_atom": 30, "magnetic_order": "none"}, "notes_on_the_results": {"notes": ["The plasma frequency is 4.84 eV in the ab plane and 3.80 along c, with a root mean square of 4.52. On their own k-mesh, these sums have 0.47 states per eV and atom at the Fermi level.", "The resistivity times λ is 13.2 × 10⁻¹⁶ Ω m² in the ab plane and 18.1 along c, with a harmonic mean of 14.5.", "The remaining notes are on the crystal's structure and ground state.", "The crystal lies 30 meV per atom above another structure of this formula, one from OQMD in space group Pnma."]}, "run_times": {"this_property": ["r²SCAN single point with band energies, 3 runs (6 atoms, 400 k-points): from 12 s (bands at 87 k-points) to 28 s (bands at 320 k-points) on 4 vCPUs (Intel Xeon), summing to 57 s.", "BoltzTraP2, band interpolation and Boltzmann transport, 2 runs (6 atoms, 4 bands): 6 s (87 irreducible k-points) and 6 s (180 irreducible k-points) on 4 vCPUs (AMD EPYC).", "Together these used 4.6 vCPU-minutes."]}}